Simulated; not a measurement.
{"formula": "C26H16CuN4O4", "space_group": "P-1", "property": "band gap and magnetic moments under pressure", "method": {"name": "r²SCAN+rVV10, from cells of slightly less and more volume with the shape and atoms relaxed, at 0 K", "program": "dft", "known_error": "In our tests of r²SCAN on nine mostly stiff crystals without moments, the gap's dE/d ln V was on average 1.0 eV from the measured one and its dE/dP 7 meV per GPa, though a soft crystal's error per GPa can be many times that, and those tests say nothing of a magnet's slopes."}, "notes": ["Its molecules, chains or layers are only weakly bound to one another, so the modulus, and any slope per GPa, is rough.", "The remaining notes are on the crystal's structure and ground state.", "r²SCAN binds monovalent Cu in oxides too weakly against divalent Cu and the metal, by about 0.1 eV for each Cu atom in our test against measurement. So it makes Cu₂O unstable against CuO and Cu, though the real one is stable.", "Without a U, the gap in r²SCAN+rVV10 of a compound with moments on an open d shell can be several times too narrow.", "r²SCAN+rVV10 can choose the wrong magnetic order, or give one to a crystal that really has none."], "caution": "Some of these results are doubtful; see the notes after them.", "values": {"gap_slope_with_pressure_meV_per_GPa": -26.8, "gap_slope_with_log_volume_eV": 0.32, "least_direct_gap_slope_with_log_volume_eV": 1.19, "log_moment_slope_with_log_volume": null, "hydrostatic_bulk_modulus_GPa": 11.9}, "structure": {"cell": {"a": 5.064, "b": 9.127, "c": 12.045, "alpha": 106.39, "beta": 85.09, "gamma": 99.7}, "sites": [["N", "2i", 0.1847, 0.5709, 0.2854], ["N", "2i", 0.2006, 0.8229, 0.9953], ["H", "2i", 0.0353, 0.3282, 0.133], ["H", "2i", -0.0555, 0.0766, 0.4485], ["H", "2i", 0.1645, 0.4468, 0.8608], ["H", "2i", 0.1816, 0.5944, 0.5772], ["H", "2i", 0.2112, 0.1933, 0.6259], ["H", "2i", 0.3221, 0.2604, 0.8683], ["H", "2i", 0.4472, 0.7181, 0.752], ["H", "2i", 0.4651, 0.9518, 0.1218], ["Cu", "1a", 0, 0, 0], ["C", "2i", 0.0787, 0.0873, 0.2323], ["C", "2i", 0.1248, 0.6823, 0.9238], ["C", "2i", 0.1375, 0.1472, 0.4449], ["C", "2i", 0.2402, 0.5547, 0.9217], ["C", "2i", 0.2355, 0.1696, 0.3383], ["C", "2i", 0.3137, 0.6263, 0.3657], ["C", "2i", 0.2841, 0.2134, 0.5434], ["C", "2i", 0.3718, 0.6675, 0.5716], ["C", "2i", 0.4001, 0.8378, 0.0662], ["C", "2i", 0.4686, 0.6942, 0.4654], ["C", "2i", 0.4408, 0.5676, 0.998], ["C", "2i", 0.4786, 0.2851, 0.9295], ["C", "2i", 0.4801, 0.2638, 0.3309], ["O", "2i", 0.1242, 0.0072, 0.7622], ["O", "2i", 0.1778, 0.1213, 0.1389]], "relaxed_in": "r²SCAN+rVV10", "starting_structure": "a measured one from the Crystallography Open Database"}, "ground_state": {"method": "r²SCAN+rVV10", "program": "dft", "energy_above_hull_meV_per_atom": 253, "band_gap_eV": 1.81, "magnetic_order": "ferromagnetic", "kind_of_order_is_decided_in_this_method": false}, "notes_on_the_results": {"notes": ["With 2% less and more volume (steps of 0.02 in ln V), and the shape and atoms relaxed, in the same magnetic order, the pressure changes by +0.26 and −0.22 GPa, which is a bulk modulus of 11.9 GPa. Each 1% of volume changes a by 0.55%, b by 0.01% and c by 0.21%, and the angles too.", "The r²SCAN+rVV10 gap changes by −10 meV when squeezed and by +3 meV when stretched, so dE/d ln V is 0.32 eV and dE/dP is −26.8 meV per GPa. The two sides differ, so that slope is rough.", "The least direct gap changes by −24 meV when squeezed and by +24 meV when stretched, so its dE/d ln V is 1.19 eV and its dE/dP is −100.1 meV per GPa.", "The moments are too weak for a slope, at 0.024 μB per atom. From the squeezed cell to the stretched one, the integral of the spin density's size is 0.024, 0.024 and 0.024 μB per atom.", "A slope of under 1 eV in the volume is within the method's error, so even its sign is unsure.", "The remaining notes are on the crystal's structure and ground state.", "The crystal's relaxation moved far from the starting structure.", "Its volume ends 7% smaller than in the measured structure from which it began. The calculation leaves out thermal and zero-point expansion.", "The magnetic order is undecided, since the lowest states are too close to rank with confidence."]}, "run_times": {"this_property": ["r²SCAN+rVV10 relaxation in a fixed cell, 11 runs (51 atoms, 84 k-points, spin-polarised): from 44 s (1 step) to 2.8 min (8 steps) on 16 vCPUs (AMD EPYC), summing to 22 min.", "r²SCAN+rVV10 single point with band energies, 3 runs (51 atoms, 84 k-points, bands at 46 k-points, spin-polarised): 51 to 66 s each on 16 vCPUs (AMD EPYC), summing to 2.9 min.", "Together these used 6.6 vCPU-hours."]}}